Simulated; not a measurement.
{"formula": "Ca6Ge2NS", "space_group": "P2_1/c", "property": "electric field gradients and quadrupole couplings", "method": {"name": "r²SCAN+rVV10", "program": "dft", "known_error": "In our tests on 74 crystals, none a known magnet or with a U, 83 quadrupole couplings lay typically 10% from the measured ones, but small ones can be far off, and in four salts with nearly degenerate d orbitals Fe's Mössbauer splittings were mostly 1.6 to 3 times too large."}, "notes": ["The gradients are for atoms at rest. Vzz is the tensor's principal value of largest size. A coupling is the size of eQVzz/h, for the isotope's tabulated quadrupole moment Q (Stone, IAEA, INDC(NDS)-0833, 2021). A site's number counts its element's sites in the structure's order.", "The gradients are those of the magnetic state, whose order, uneven filling of the orbitals or slight distortion can give a site a gradient or an asymmetry that the structure's symmetry forbids. Where it makes a site's atoms differ, the largest is given. An NQR line leaves out the hyperfine field of that order, which would split it."], "caution": "The crystal's structure or ground state is in some doubt; see the notes after the results.", "structure": {"cell": {"a": 6.916, "b": 7.136, "c": 12.158, "beta": 124.66}, "sites": [["Ca", "4e", 0.1408, 0.2161, 0.4598], ["Ca", "4e", 0.2449, 0.6838, 0.4596], ["Ca", "4e", 0.3113, 0.0226, 0.2335], ["Ge", "4e", 0.2364, 0.0518, 0.7493], ["N", "2a", 0, 0, 0], ["S", "2d", 0.5, 0, 0.5]], "relaxed_in": "r²SCAN+rVV10", "starting_structure": "a calculated one from the Alexandria database"}, "values": {"sites": {"Ca1": {"Vzz_1e21_V_per_m2": -5.3, "asymmetry": 0.13, "isotope": "43Ca", "quadrupole_coupling_size_MHz": 5.23, "highest_NQR_line_MHz": 1.12}, "Ca2": {"Vzz_1e21_V_per_m2": -4.99, "asymmetry": 0.07, "isotope": "43Ca", "quadrupole_coupling_size_MHz": 4.92, "highest_NQR_line_MHz": 1.05}, "Ca3": {"Vzz_1e21_V_per_m2": -5.6, "asymmetry": 0.36, "isotope": "43Ca", "quadrupole_coupling_size_MHz": 5.53, "highest_NQR_line_MHz": 1.17}, "Ge": {"Vzz_1e21_V_per_m2": 5.23, "asymmetry": 0.69, "isotope": "73Ge", "quadrupole_coupling_size_MHz": 24.8, "highest_NQR_line_MHz": 3.96}, "N": {"Vzz_1e21_V_per_m2": 0.39, "asymmetry": 0.75, "Vzz_axis": "at 55° to its shortest bond (to Ca)", "isotope": "14N", "quadrupole_coupling_size_MHz": 0.19, "highest_NQR_line_MHz": 0.179}, "S": {"Vzz_1e21_V_per_m2": 0.77, "asymmetry": 0.7, "isotope": "33S", "quadrupole_coupling_size_MHz": 1.29, "highest_NQR_line_MHz": 0.694}}}, "ground_state": {"method": "r²SCAN+rVV10", "program": "dft", "energy_above_hull_meV_per_atom": 55, "magnetic_order": "ferromagnetic", "kind_of_order_is_decided_in_this_method": false}, "notes_on_the_results": {"notes": ["By Löwdin's projections, N's p orbital along the axis of Vzz holds 1.45 electrons, and the two across it 1.46 each on average. These counts move charge from anions to cations, so they compare only between sites with like neighbours, and to about 0.03 electron. In our tests an imbalance of under 0.2 electron followed the gradient poorly.", "At Ca1, Ca2, Ca3, Ge and S, a coarser mesh of k-points may change the gradient by up to a quarter, or by 0.04 × 10²¹ V/m² where it is small.", "The remaining notes are on the crystal's structure and ground state.", "The magnetic order is undecided, since the lowest states are too close to rank with confidence. DFT often gives a metal weak moments that the real one lacks, so this one's may not be real."]}, "run_times": {"this_property": ["r²SCAN+rVV10 single point with electric field gradients, 2 runs (20 atoms, spin-polarised): 59 s (200 k-points) and 2.9 min (392 k-points) on 16 vCPUs.", "r²SCAN+rVV10 single point (20 atoms, 200 k-points, spin-polarised): 2.8 min on 16 vCPUs (Intel Xeon).", "Together these used 1.8 vCPU-hours."]}}